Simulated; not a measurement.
{"formula": "MgPt7Sn2P2", "space_group": "I4/mmm", "property": "Mössbauer parameters", "of": {"nucleus": "119Sn"}, "method": {"name": "r²SCAN", "program": "dft", "known_error": "In our tests its isomer shifts missed 27 measured ones by 0.12 mm/s on average, and its splittings were typically a quarter off, and too large for tin(II)."}, "notes": ["The parameters are for atoms at rest. Velocities are for the γ ray of 23.87 keV. The splitting has the sign of eQVzz, for the excited level's tabulated quadrupole moment Q of −132 mb (Stone, IAEA, INDC(NDS)-0833, 2021).", "The isomer shift is against CaSnO₃ or SnO₂, from the density at the nucleus by a straight line that is fitted to the measured shifts of 27 sites. How well it ranks similar crystals hasn't been tested.", "Spin–orbit coupling is left out, which can move the gradients at and beside Pt and Sn. In our tests it moved some heavy elements' by next to nothing, and Bi's in Bi₂Se₃ by over half."], "structure": {"cell": {"a": 3.858, "c": 29.507}, "sites": [["Mg", "2a", 0, 0, 0], ["Pt", "2b", 0, 0, 0.5], ["Pt", "4e", 0, 0, 0.3065], ["Pt", "8g", 0, 0.5, 0.0708], ["Sn", "4e", 0, 0, 0.2121], ["P", "4e", 0, 0, 0.3846]], "relaxed_in": "r²SCAN", "starting_structure": "a calculated one from the Alexandria database"}, "values": {"sites": {"Sn": {"isomer_shift_mm_per_s": 2.08, "quadrupole_splitting_mm_per_s": 0.12, "Vzz_1e21_V_per_m2": -1.4, "asymmetry": 0, "Vzz_axis": "along c (towards a neighbouring Pt)"}}}, "ground_state": {"method": "r²SCAN", "program": "dft", "energy_above_hull_meV_per_atom": 60, "magnetic_order": "none"}, "notes_on_the_results": {"notes": ["By Löwdin's projections, Sn's valence shell holds 1.58 s and 2.43 p electrons, of which the p orbital along the axis of Vzz holds 0.82 electrons, and the two across it 0.81 each on average. These counts move charge from anions to cations, so they compare only between sites with like neighbours, and to about 0.03 electron. In our tests an imbalance of under 0.2 electron followed the gradient poorly. In a few test crystals an s electron was worth about +3.6 mm/s of shift, and a p electron −0.4."]}, "run_times": {"this_property": ["r²SCAN single point with electric field gradients (12 atoms, 1,152 k-points): 16 s on 16 vCPUs (AMD EPYC).", "r²SCAN single point with electric field gradients (12 atoms, 400 k-points): 24 s on 4 vCPUs (AMD EPYC).", "r²SCAN single point (12 atoms, 400 k-points): 34 s on 4 vCPUs (AMD EPYC).", "Together these used 8.1 vCPU-minutes."]}}